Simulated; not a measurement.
{"formula": "KCu2VS4", "space_group": "Ama2", "property": "Bader charges", "method": {"name": "r²SCAN, with Bader's analysis of the density", "program": "our DFT code", "known_error": "In our tests on over 100 crystals, our DFT code's and VASP's mean charges of an element differed by 0.01 e in the median, and by about 0.3 e at most, in perchlorates, where our DFT code's match a calculation with all the electrons."}, "notes": ["Sites are numbered by element in the order of the structure's list, and are given only where an element's atoms differ by 0.05 e or more.", "A Bader charge is not an oxidation state: in a salt it's usually smaller, and in an alloy it also counts how the atoms share the space.", "Our own script averages the atoms' charges, and gives any maximum of the density on a bond between two like atoms of a non-metal or metalloid to those atoms.", "The remaining notes are on the crystal's structure and ground state.", "r²SCAN puts Cu's and Ag's filled d levels too high, so such a compound's gap is typically 0.6 to 1.1 eV too narrow, and can close."], "structure": {"cell": {"a": 7.345, "b": 17.975, "c": 5.368}, "sites": [["K", "4b", 0.25, 0.1822, 0], ["Cu", "4a", 0, 0, 0.2585], ["Cu", "4b", 0.25, 0.393, 0.2407], ["V", "4b", 0.25, 0.3906, 0.741], ["S", "4b", 0.25, 0.2938, 0.5049], ["S", "4b", 0.25, 0.4923, 0.5063], ["S", "8c", 0.0072, 0.3915, 0.976]], "relaxed_in": "r²SCAN", "starting_structure": "a calculated one from the Materials Project"}, "values": {"mean_charges_e": {"K": 0.87, "Cu": 0.52, "V": 1.52, "S": -0.86}, "charges_of_unlike_sites_e": {"S1": -0.92, "S2": -0.83, "S3": -0.85}, "mean_basin_volumes_Å3": {"K": 22.8, "Cu": 13.3, "V": 9.3, "S": 29.6}}, "ground_state": {"method": "r²SCAN", "program": "our DFT code", "energy_above_hull_meV_per_atom": 0, "magnetic_order": "none"}, "run_times": {"this_property": ["Our DFT code, r²SCAN single point with Bader charges (16 atoms, 135 k-points): 61 s on 4 vCPUs (AMD EPYC)."]}}